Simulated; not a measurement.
{"material": "I4₁md NbAs(001) on Fm-3m YB₁₂(100)", "family": "joints between two conductors", "design": {"substrate": "YB12", "film": "NbAs", "fit": 1}, "method": "One abrupt interface between two stoichiometric slabs in vacuum, at 0 K, with the film strained to the substrate. Indices are on the axes of each space group's standard setting. Each crystal was relaxed beforehand in r²SCAN+rVV10 in VASP. The learned potential PET-MAD ranked its faces and endings, and with D3 chose the arrangement, and but for magnetic metals and some other magnets set the film's thinning and inner displacements and each slab's far face, which DFT holds as they are. On earlier builds of our DFT code (PAW, 480 eV, dipole correction), r²SCAN+rVV10 first relaxed up to 6 Å on each side of the interface, and the same atoms of each slab alone, for up to three pairs of endings. The reported pair is the one that then had the highest work of separation less the cost of its two cuts, which is the potential's less what the bare slabs gain in DFT. The (001) of NbAs is cut with its metal outermost. Wherever its bare slab's outer plane isn't yet wholly of As, the method starts that slab again with its outer bilayer slid and turned over, so that each Nb lies over an atom of As in the next bilayer, and each As over one of Nb. The film is then joined to the substrate again. PET-MAD, with D3, tries 48 placings of the two relaxed slabs as rigid bodies, and r²SCAN+rVV10 relaxes the best. That cell ends 1.31 J/m² above the first, so the first is reported. In the reported joined cell, NbAs's outer plane is still wholly of Nb. The other bare slab is the search's own, and may not be its lowest.", "check_against_measurements": {"summary": "The works were compared with published values for 30 pairs. The 6 pairs of solid elements, whose values rest on estimated surface energies, were 0.27 J/m² off (root mean square), but the 24 of a metal on a carbide, nitride or boride, mostly measured as liquid drops and then raised by 28% (the median by which the solid metals' calculated surface energies exceed their liquids' measured surface tensions), were 1.3 J/m² too high on average, and their differences hardly beat predicting none (1.15 against 1.26 J/m²). The work functions of 41 faces, nearly all of elements, were 0.31 eV off, and 0.11 eV too low on average. Works between other compounds, and the distance, are unchecked. About a fifth of the library was added after this comparison: most of its magnets, ordered alloys and semimetals, every crystal of over 24 atoms, and those with Pr, Nd or a noble gas.", "properties": {"work of separation": {"bar": "missed, with an error in a change of 1.18 J/m², against a bar of 0.45 and 1.44 for predicting no change", "least_change_taken_as_resolved": "1.45 J/m²"}, "contact potential": {"bar": "missed, with an error in a change of 0.41 eV, against a bar of 0.30 and 0.82 for predicting no change", "least_change_taken_as_resolved": "0.45 eV"}}}, "warnings": ["Nothing tests how far the two crystals would react in time, or whether this interface could be grown. Other faces, endings or oxygen contents can give very different values."], "caution": "Some of these results are doubtful; see the notes after them.", "substrate": {"formula": "YB12", "space_group": "Fm-3m", "lattice_lengths_A": [7.488, 7.488, 7.488], "face": "(100)", "cells_in_the_ending": 1, "outer_planes_before_relaxing": "B₄, B₄ at 1.2 Å, YB₄ at 2.5 Å", "on_the_relaxed_bare_face": "each element's outermost atom lies at a depth of 0.0 Å for B and 2.5 Å for Y", "bare_work_function_eV": 5.1}, "film": {"formula": "NbAs", "space_group": "I4_1md", "lattice_lengths_A": [3.454, 3.454, 11.718], "face": "(001)", "cells_in_the_ending": 1, "outer_planes_before_relaxing": "Nb, As at 1.0 Å, Nb at 2.9 Å", "on_the_relaxed_bare_face": "each element's outermost atom lies at a depth of 0.0 Å for As and 1.1 Å for Nb", "note": "The lattice lengths are the unstrained crystal's, and the bare levels the strained film's.", "bare_work_function_eV": 4.39}, "fit": "5 cells of NbAs(001) on 2 of YB₁₂(100), with [120] along [001], in 56.1 Å² and 118 atoms; the film is strained by −3.0% and −3.0% in the plane and +3.4% along its normal", "values": {"work_of_separation_J_per_m2": 2.85, "shortest_distance_across_A": 2.15, "contact_potential_eV": -0.71}, "standard_errors": {}, "definitions": {"work_of_separation_J_per_m2": "The energy to part the interface into two relaxed slabs, with the film still strained.", "shortest_distance_across_A": "The shortest distance between an atom of the substrate and one of the film.", "contact_potential_eV": "The film's work function less the substrate's, on the bare faces that join."}, "search": ["the learned potential PET-MAD, with D3's dispersion, relaxed 32 placings of 2 pairs of endings, and has a work of separation of 5.00 J/m² for this one, against its own bare slabs", "YB₁₂ ends, before relaxing and in one cell of its face, in B₄, B₄ at 1.2 Å, YB₄ at 2.5 Å", "NbAs ends, before relaxing and in one cell of its face, in Nb, As at 1.0 Å, Nb at 2.9 Å"], "other_endings": ["ranked 1.27 J/m² behind, before the first pair was started again, was the pair with YB₁₂ ending in YB₄, B₄ at 1.3 Å, B₄ at 2.5 Å", "only the first pair of endings was started again, so the others' values aren't given"], "bonding": "shortest distance across 2.15 Å (Nb–B, the film's atom first); contacts within 1.17 times their covalent radii and 0.7 Å of both atoms' shortest: Nb–B 35.7 per nm² at 2.15–2.83 Å", "structure": {"cell_A": [[5.295, 5.295, 0.0], [-5.295, 5.295, 0.0], [0.0, 0.0, 35.84]], "symbols": "Y B B B B B B B B B B B B Y B B B B B B B B B B B B Y B B B B B B B B B B B B Y B B B B B B B B B B B B Y B B B B B B B B B B B B Y B B B B B B B B B B B B As Nb As Nb As Nb As Nb As Nb As Nb As Nb As Nb As Nb As Nb As Nb As Nb As Nb As Nb As Nb As Nb As Nb As Nb As Nb As Nb", "substrate_atoms": 78, "positions_from_the_learned_potential_A": [[2.63, 2.66, 7.25], [-1.58, 5.58, 7.13], [-3.25, 5.4, 7.37], [-0.1, 3.24, 7.39], [-0.28, 1.57, 7.12], [0.92, 0.94, 8.34], [4.36, 4.37, 8.33], [0.98, 4.31, 8.25], [-0.84, 6.13, 8.58], [-3.51, 7.04, 9.62], [-1.75, 8.8, 9.61], [1.76, 3.53, 9.58], [-1.72, 7.01, 9.75], [0.01, 10.58, 10.88], [0.88, 2.67, 10.88], [-0.83, 7.99, 10.91], [-2.69, 6.13, 10.91], [2.63, 4.42, 10.88], [3.54, 3.54, 12.15], [1.75, 1.75, 12.15], [-1.75, 7.05, 12.15], [1.75, 3.54, 12.15], [4.37, 4.39, 13.38], [-4.38, 6.21, 13.38], [-0.87, 6.16, 13.34], [0.88, 4.42, 13.36], [2.65, 2.65, 14.52], [-1.8, 5.3, 14.65], [-3.52, 5.31, 14.65], [-0.03, 3.49, 14.6], [0.02, 1.78, 14.62], [-4.56, 5.93, 16.1], [4.55, 4.67, 16.1], [0.96, 4.22, 15.81], [-0.96, 6.37, 15.84], [-3.53, 6.82, 17.13], [3.52, 3.77, 17.14], [1.84, 3.18, 16.88], [-1.85, 7.4, 16.89], [2.63, 7.95, 7.25], [3.71, 5.58, 7.13], [2.04, 5.4, 7.37], [-0.1, 8.53, 7.39], [-0.28, 6.87, 7.12], [0.92, 6.23, 8.34], [-0.94, 4.37, 8.33], [0.98, 9.61, 8.25], [-0.84, 0.84, 8.58], [1.78, 7.04, 9.62], [-1.75, 3.51, 9.61], [1.76, 8.82, 9.58], [3.57, 7.01, 9.75], [0.01, 5.29, 10.88], [0.88, 7.96, 10.88], [-0.83, 2.69, 10.91], [2.6, 6.13, 10.91], [-2.67, 4.42, 10.88], [-1.75, 3.54, 12.15], [1.75, 7.05, 12.15], [3.54, 7.05, 12.15], [1.75, 8.84, 12.15], [-0.92, 4.38, 13.38], [0.91, 6.21, 13.38], [4.42, 6.16, 13.34], [-4.42, 4.43, 13.36], [-2.65, 2.65, 14.51], [3.52, 5.3, 14.65], [1.8, 5.31, 14.65], [-0.05, 8.81, 14.61], [0.01, 7.1, 14.6], [0.72, 5.97, 16.01], [-0.73, 4.62, 16.01], [0.96, 9.52, 15.84], [-0.97, 1.07, 15.86], [1.9, 6.74, 16.97], [-1.91, 3.85, 16.97], [1.84, 8.44, 16.88], [-1.86, 2.16, 16.89], [-3.2, 6.35, 28.72], [1.04, 3.17, 27.71], [2.63, 2.64, 25.71], [0.51, 1.59, 24.68], [1.04, 3.17, 22.69], [-3.2, 6.34, 21.67], [-1.6, 5.71, 19.7], [-3.66, 4.81, 18.44], [-0.02, 5.29, 28.72], [-1.08, 7.4, 27.71], [0.51, 6.88, 25.71], [-1.61, 5.82, 24.68], [-1.08, 7.41, 22.69], [-0.02, 5.29, 21.68], [1.56, 4.88, 19.69], [-0.48, 3.63, 18.56], [1.04, 8.46, 28.72], [5.28, 5.29, 27.71], [-3.73, 4.76, 25.71], [-0.55, 9.0, 24.68], [5.28, 5.29, 22.71], [1.06, 8.48, 21.68], [2.63, 7.94, 19.7], [0.44, 6.96, 18.54], [-1.08, 2.11, 28.72], [-2.14, 4.23, 27.71], [-0.55, 3.7, 25.71], [2.63, 7.94, 24.68], [-2.13, 4.23, 22.71], [-1.09, 2.1, 21.68], [0.43, 1.51, 19.69], [3.64, 5.78, 18.45], [3.16, 4.23, 28.72], [2.1, 6.35, 27.71], [3.69, 5.82, 25.71], [1.57, 4.76, 24.68], [2.09, 6.35, 22.71], [3.17, 4.25, 21.66], [-0.46, 9.07, 19.69], [2.63, 2.65, 18.95]], "relaxed_positions_A": [[2.63, 2.66, 7.25], [-1.58, 5.58, 7.13], [-3.25, 5.4, 7.37], [-0.1, 3.24, 7.39], [-0.28, 1.57, 7.12], [0.92, 0.94, 8.34], [4.36, 4.37, 8.33], [0.98, 4.31, 8.25], [-0.84, 6.13, 8.58], [-3.51, 7.04, 9.62], [-1.75, 8.8, 9.61], [1.76, 3.53, 9.58], [-1.72, 7.01, 9.75], [0.01, 10.58, 10.88], [0.88, 2.67, 10.88], [-0.83, 7.99, 10.91], [-2.69, 6.13, 10.91], [2.63, 4.42, 10.88], [3.54, 3.54, 12.15], [1.75, 1.75, 12.15], [-1.75, 7.05, 12.15], [1.75, 3.54, 12.15], [4.37, 4.39, 13.4], [-4.38, 6.21, 13.4], [-0.87, 6.16, 13.34], [0.87, 4.43, 13.36], [2.64, 2.65, 14.52], [-1.79, 5.29, 14.67], [-3.54, 5.27, 14.67], [-0.06, 3.5, 14.6], [-0.02, 1.78, 14.62], [-4.56, 5.94, 16.13], [4.54, 4.66, 16.12], [0.96, 4.22, 15.81], [-0.97, 6.38, 15.83], [-3.55, 6.83, 17.16], [3.53, 3.77, 17.16], [1.89, 3.2, 16.87], [-1.9, 7.4, 16.88], [2.63, 7.95, 7.25], [3.71, 5.58, 7.13], [2.04, 5.4, 7.37], [-0.1, 8.53, 7.39], [-0.28, 6.87, 7.12], [0.92, 6.23, 8.34], [-0.94, 4.37, 8.33], [0.98, 9.61, 8.25], [-0.84, 0.84, 8.58], [1.78, 7.04, 9.62], [-1.75, 3.51, 9.61], [1.76, 8.82, 9.58], [3.57, 7.01, 9.75], [0.01, 5.29, 10.88], [0.88, 7.96, 10.88], [-0.83, 2.69, 10.91], [2.6, 6.13, 10.91], [-2.67, 4.42, 10.88], [-1.75, 3.54, 12.15], [1.75, 7.05, 12.15], [3.54, 7.05, 12.15], [1.75, 8.84, 12.15], [-0.94, 4.39, 13.38], [0.92, 6.22, 13.38], [4.41, 6.16, 13.32], [-4.42, 4.43, 13.34], [-2.66, 2.66, 14.55], [3.53, 5.35, 14.66], [1.78, 5.33, 14.66], [-0.0, 8.82, 14.61], [0.03, 7.09, 14.6], [0.71, 5.96, 16.07], [-0.72, 4.65, 16.07], [0.94, 9.53, 15.92], [-0.95, 1.08, 15.93], [1.89, 6.74, 17.01], [-1.9, 3.86, 17.01], [1.83, 8.45, 16.93], [-1.85, 2.15, 16.94], [-3.19, 6.35, 28.83], [1.04, 3.18, 27.82], [2.63, 2.65, 25.82], [0.51, 1.59, 24.79], [1.05, 3.18, 22.78], [-3.2, 6.35, 21.73], [-1.55, 5.75, 19.75], [-3.63, 4.79, 18.53], [-0.02, 5.3, 28.83], [-1.07, 7.41, 27.82], [0.51, 6.89, 25.82], [-1.6, 5.83, 24.79], [-1.08, 7.42, 22.78], [-0.02, 5.3, 21.76], [1.53, 4.85, 19.75], [-0.52, 3.62, 18.63], [1.04, 8.47, 28.83], [5.28, 5.3, 27.82], [-3.72, 4.77, 25.82], [-0.54, 9.01, 24.79], [5.28, 5.3, 22.8], [1.05, 8.49, 21.76], [2.63, 7.95, 19.78], [0.49, 6.98, 18.63], [-1.08, 2.12, 28.83], [-2.13, 4.24, 27.82], [-0.54, 3.71, 25.82], [2.63, 7.95, 24.79], [-2.13, 4.24, 22.8], [-1.08, 2.12, 21.76], [0.43, 1.52, 19.74], [3.61, 5.81, 18.53], [3.16, 4.24, 28.83], [2.1, 6.35, 27.82], [3.69, 5.83, 25.82], [1.57, 4.77, 24.79], [2.1, 6.36, 22.8], [3.17, 4.25, 21.73], [-0.46, 9.09, 19.74], [2.63, 2.66, 18.98]], "largest_force_eV_per_A": 0.038}, "notes_on_the_results": {"warnings": ["Alone, the slab of NbAs has rearranged, moving an atom of Nb by 2.1 Å. Its bare levels are that slab's, and the work is measured against it.", "The new slab is one more start, and not a search of the face's reconstructions, and the second joined cell is one more placing. A lower joined cell would have a higher work, and could have another line-up and dipole. The comparison with measurements had each search's own bare slabs and joined cell, so it doesn't test a work that is found this way.", "The pairs of endings were ranked before this one was started again, and another could come first if it were too. The standard errors don't allow for that."]}, "run_times": ["structure search with the learned potential PET-MAD and D3 (118 atoms): 269 s on 16 vCPUs (AMD EPYC).", "r²SCAN+rVV10 relaxation of a slab in our DFT code, 5 runs (40 to 118 atoms): 58 to 308 s each on 16 vCPUs (AMD EPYC, Intel Xeon).", "r²SCAN+rVV10 single point of a slab in our DFT code, 5 runs (40 to 118 atoms): 25 to 163 s each on 16 vCPUs (AMD EPYC, Intel Xeon).", "r²SCAN+rVV10 single point of a slab in our DFT code, 5 runs (40 to 118 atoms): 17 to 318 s each on 8 vCPUs (AMD EPYC, Intel Xeon).", "r²SCAN+rVV10 relaxation of a slab in our DFT code, 2 runs (40 to 118 atoms): 47 to 120 s each on 8 vCPUs (AMD EPYC).", "search of a film's placings with the learned potential PET-MAD and D3 (118 atoms): 55 s on 16 vCPUs (Intel Xeon)."]}